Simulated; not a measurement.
{"formula": "MgPt2O6", "space_group": "P-31m", "property": "magnetocrystalline anisotropy and orbital moments", "method": {"name": "r²SCAN with spin–orbit coupling, by second variation with a local stand-in for r²SCAN's exchange–correlation kernel in the spins' response", "program": "dft", "known_error": "On 20 ferromagnetic metals in our tests, given their measured structures and orders, it had the measured easy direction for 15 and the anisotropy constant within a factor of two for 10, but another order can reverse its sign."}, "notes": ["These values belong to the calculated collinear order, which may well not be the real one, and another order would have others.", "The finest k-mesh has 3,528 points, with 65 empty bands and a smearing of 0.1 eV.", "The remaining notes are on the crystal's structure and ground state.", "Without a U, r²SCAN can turn an insulating oxide or halide with moments into a metal.", "r²SCAN can give a metal moments that are too large, or that the real one lacks, and can choose the wrong order."], "caution": "The crystal's structure or ground state is in some doubt; see the notes after the results.", "values": {"anisotropy_constant_MJ_per_m3": null}, "structure": {"cell": {"a": 5.145, "c": 4.316}, "sites": [["Mg", "1a", 0, 0, 0], ["Pt", "2d", "1/3", "2/3", 0.5], ["O", "6k", 0.3473, 0, 0.2578]], "relaxed_in": "r²SCAN", "starting_structure": "a calculated one from the Alexandria database"}, "ground_state": {"method": "r²SCAN", "program": "dft", "energy_above_hull_meV_per_atom": 91, "magnetic_order": "ferromagnetic"}, "notes_on_the_results": {"notes": ["None of the figures below is given as a value, since it is an oxide or a halide that comes out as a metal, which is often false and then spoils the anisotropy.", "Spin–orbit coupling is added to the collinear state by second variation. In r²SCAN the spin moments within atomic spheres are Pt 0.25, O 0.22 μB. The net spin moment gives μ₀M = 0.24 T.", "The spins come out lying in the plane at right angles to c. Along c they cost 6.78 meV per magnetic atom more, so K = −21.97 MJ/m³, to within about 0.26 from the k-points and their smearing.", "Orbital moments within atomic spheres, in second variation, with the spins along c and then along [1 −1 0], and positive where parallel to the atom's spin: Pt 0.033 and 0.108; O 0.013 and 0.022 μB.", "The remaining notes are on the crystal's structure and ground state.", "The Pt ions lie on a symmetry axis and, by a rough count from the net moment, may have their d level partly filled, and no run started from a Jahn–Teller distortion that alternates from ion to ion. So r²SCAN could have missed a gap that needs such a distortion, or an order of the orbitals or charges.", "Spin–orbit coupling takes the ground state's density of states at the Fermi level from 0.26 to 0.38 per eV per atom."]}, "run_times": {"this_property": ["r²SCAN single point with force-theorem magnetic anisotropy (9 atoms, 441 k-points, spin-polarised): 43 s on 4 vCPUs (AMD EPYC).", "r²SCAN single point with force-theorem magnetic anisotropy (9 atoms, 441 k-points, 3,528-point k-mesh for the non-self-consistent bands, spin-polarised): 47 s on 16 vCPUs (AMD EPYC).", "pymatgen, Ewald sums of magnetic dipoles: 1 s on 4 vCPUs (AMD EPYC).", "Together these used 15 vCPU-minutes."]}}